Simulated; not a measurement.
{"formula": "Sr2NiH4", "space_group": "Pmmn", "property": "Bader charges", "method": {"name": "r²SCAN, with Bader's analysis of the density", "program": "our DFT code", "known_error": "In our tests on over 100 crystals, our DFT code's and VASP's mean charges of an element differed by 0.01 e in the median, and by about 0.3 e at most, in perchlorates, where our DFT code's match a calculation with all the electrons."}, "notes": ["A Bader charge is not an oxidation state: in a salt it's usually smaller, and in an alloy it also counts how the atoms share the space.", "Our own script averages the atoms' charges, and gives any maximum of the density on a bond between two like atoms of a non-metal or metalloid to those atoms."], "caution": "The crystal's structure or ground state is in some doubt; see the notes after the results.", "structure": {"origin_choice": 2, "cell": {"a": 5.236, "b": 7.484, "c": 5.394}, "sites": [["Sr", "4e", 0.25, 0.5031, 0.2358], ["Ni", "2a", 0.25, 0.25, 0.7853], ["H", "4e", 0.25, 0.0505, 0.7012], ["H", "4f", 0.0157, 0.25, 0.9829]], "relaxed_in": "r²SCAN", "starting_structure": "a calculated one from the Alexandria database"}, "values": {"mean_charges_e": {"Sr": 1.43, "Ni": -0.44, "H": -0.6}, "mean_basin_volumes_Å3": {"Sr": 20.5, "Ni": 22.7, "H": 10.5}}, "ground_state": {"method": "r²SCAN", "program": "our DFT code", "energy_above_hull_meV_per_atom": 38, "magnetic_order": "none"}, "notes_on_the_results": {"notes": ["The remaining notes are on the crystal's structure and ground state.", "Another structure of this formula, one built by analogy with a form of Mg₂NiH₄, in space group C2/c, lies 6 meV per atom below the crystal.", "At its size, the gap in r²SCAN is typically 20 to 40% too narrow, by our tests, and can be under half the real one."]}, "run_times": {"this_property": ["Our DFT code, r²SCAN single point with Bader charges (14 atoms, 200 k-points): 30 s on 4 vCPUs (Intel Xeon)."]}}